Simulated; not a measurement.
{"formula": "LaTeF", "space_group": "P6_3/mmc", "property": "dielectric response", "method": {"name": "r²SCAN perturbation theory, at 0 K", "program": "dft", "known_error": "In our tests against measurements, in r²SCAN, electronic permittivities of main-group and closed-shell compounds were typically 4% too high (65 crystals), and static ones under 20 were 4% off (85, mostly measured at room temperature)."}, "notes": ["In our tests on crystals that have gaps under 1.5 eV and no Pb or Bi, the electronic permittivity was up to 40% off.", "The indices and the reflectance, at normal incidence, hold well below the gap and above the vibrations, and the polarisability is by Clausius and Mossotti's relation. A single permittivity is a mean over directions, and the single index and the reflectance follow from the mean electronic permittivity. The principal indices are listed lowest first, and the birefringence is their spread.", "Tensors have x along a and y in the plane of a and b, and a Born tensor is that of the atom at its site's listed position, with a row for each direction of the field.", "The listed frequencies are harmonic, at Γ and transverse, with each degenerate set given once. Stability away from Γ wasn't calculated.", "The values leave out spin–orbit coupling.", "The remaining notes are on the crystal's structure and ground state.", "The gap in r²SCAN is typically 20 to 30% too narrow, by our tests.", "With spin–orbit coupling a gap in r²SCAN is usually too narrow, so it needn't be nearer the real one than the gap without."], "caution": "Some of these results are doubtful; see the notes after them.", "values": {"static_permittivity": 19.1, "electronic_permittivity": 7.09, "ionic_permittivity": 12.0, "refractive_index": 2.66, "principal_refractive_indices": [2.616, 2.616, 2.755], "birefringence": 0.139, "reflectance_below_the_gap": 0.206, "electronic_polarisability_Å3_per_formula_unit": 11.7, "static_permittivity_tensor": [[18.3, 0, 0], [0, 18.3, 0], [0, 0, 20.5]], "electronic_permittivity_tensor": [[6.85, 0, 0], [0, 6.85, 0], [0, 0, 7.59]], "born_charges_e": [{"site": "La", "mean": 4.44, "tensor": [[4.4, 0, 0], [0, 4.4, 0], [0, 0, 4.52]]}, {"site": "Te", "mean": -2.55, "tensor": [[-2.26, 0, 0], [0, -2.26, 0], [0, 0, -3.13]]}, {"site": "F", "mean": -1.89, "tensor": [[-2.14, 0, 0], [0, -2.14, 0], [0, 0, -1.4]]}], "infrared_active_frequencies_cm-1": [102, 121, 217, 243], "permittivity_that_each_adds": [5.4, 3.99, 0.33, 2.25], "other_optical_frequencies_cm-1": [75, 82, 130, 135, 248, 254], "highest_polar_longitudinal_frequency_cm-1": 305}, "structure": {"cell": {"a": 4.312, "c": 9.073}, "sites": [["La", "2c", "1/3", "2/3", 0.25], ["Te", "2a", 0, 0, 0], ["F", "2d", "1/3", "2/3", 0.75]], "relaxed_in": "r²SCAN", "starting_structure": "a calculated one, made by putting other elements into a structure from the Materials Project or the Crystallography Open Database and relaxing it with the learned potential PET-OMat"}, "ground_state": {"method": "r²SCAN", "program": "dft", "energy_above_hull_meV_per_atom": 9, "magnetic_order": "none"}, "notes_on_the_results": {"notes": ["The k-mesh may be coarse for the vibrations. It wasn't refined further, since a small error in their forces would change the static permittivity by under 4%.", "The least direct gap is only 1.27 eV in r²SCAN, whose gaps are usually too narrow, so the electronic permittivity and the figures that grow with it may be too large. In our tests r²SCAN's ε∞ was 7% above measurement in GaAs, but 29% in Cu₂O, whose band edge has d states.", "Of the 12.0 that the ions add to the mean permittivity, 5.40 comes from the vibration at 102 cm⁻¹ (kinetic energy 54% Te and 45% La), 3.99 from that at 121 cm⁻¹ (51% La and 47% Te) and 2.25 from that at 243 cm⁻¹ (93% F). The polar vibrations' mean frequency, weighted by what each adds and taken over inverse squares, is 119 cm⁻¹.", "The lowest optical vibration's kinetic energy is 95% La, and the highest one's 95% F.", "The structure's symmetry forbids piezoelectricity.", "The remaining notes are on the crystal's structure and ground state.", "The crystal lies 9 meV per atom above another structure of this formula, one from OQMD in space group P-6m2."]}, "run_times": {"this_property": ["r²SCAN DFPT Γ-point phonons, permittivity and Born charges with their ground state (6 atoms, 196 k-points, further k-points of its own for the field's response): 26 s on 16 vCPUs (AMD EPYC)."]}}